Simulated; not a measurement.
{"formula": "Fe2GeI8", "space_group": "C2/m", "property": "relaxed structure and formation energy", "method": {"name": "r²SCAN+U+rVV10 (U = 2.5 eV on Fe)", "program": "dft", "known_error": "On oxides and halides with a U in our tests, it missed measured formation enthalpies by 0.03 eV per atom and volumes by 2% on average. Its competing phases and elements may have used any of our builds. Put on one zero, their energies agreed within 0.13 meV per atom in nine of ten, but about one magnetic run in fifty ended in another state."}, "notes": ["A learned potential took the relaxation's first steps, and DFT finished it. No distortion of lower symmetry was looked for, except any that an order of spins or orbitals brings, so the crystal may be unstable against one.", "The values with spin–orbit coupling rest on a further run, with no atom moved and the spins started along c. All the others leave it out.", "The hull is built from a list of measured and predicted phases of these elements, in the same method. Most of those were relaxed by a learned potential and then loosely by DFT, which in a few left the potential's cell as it was.", "The energies of the metals with a U, and of O₂, F₂ and Cl₂, each have a shift that is fitted to measured formation enthalpies.", "A label such as I1 counts that element's sites, in the structure's order.", "Its gap is called direct or indirect in the zone of the magnetic cell, which is twice as large as the crystal's primitive cell and folds its bands.", "In our tests on five chlorides and bromides, the gap in r²SCAN with a U was up to 1.5 eV too narrow.", "r²SCAN+U+rVV10 can choose the wrong magnetic order, or give one to a crystal that really has none."], "caution": "Some of these results are doubtful; see the notes after them.", "structure": {"cell": {"a": 14.586, "b": 8.528, "c": 6.899, "beta": 93.24}, "sites": [["Fe", "4i", 0.1747, 0, 0.6228], ["Ge", "2a", 0, 0, 0], ["I", "4i", 0.1754, 0, 0.2503], ["I", "4i", 0.3399, 0, 0.7443], ["I", "8j", 0.086, 0.2382, 0.7513]], "relaxed_in": "r²SCAN+U+rVV10 (U = 2.5 eV on Fe)", "before_relaxation": {"source": "a calculated one from the Alexandria database", "space_group": "C2/m", "cell": {"a": 13.171, "b": 11.343, "c": 7.014, "beta": 94.94}, "sites": [["Fe", "4i", 0.1992, 0, 0.6409], ["Ge", "2a", 0, 0, 0], ["I", "4i", 0.1939, 0, 0.2732], ["I", "4i", 0.3835, 0, 0.7605], ["I", "8j", 0.1029, 0.1787, 0.7675]]}}, "values": {"formation_energy_eV_per_atom": -0.242, "energy_above_hull_meV_per_atom": 129, "band_gap_eV": 1.15, "gap_is_direct": false, "least_direct_gap_eV": 1.18, "density_g_per_cm3": 4.65, "volume_Å3_per_atom": 38.95, "magnetic_order": "antiferromagnetic", "kind_of_order_is_decided_in_this_method": true, "net_moment_μB_per_formula_unit": 0.0, "formation_energy_with_spin_orbit_eV_per_atom": -0.233, "band_gap_with_spin_orbit_eV": 1.11, "dimensions_of_bonding": 1, "is_polar": false, "nearest_neighbours_Å": {"Fe–I": 2.51, "Ge–I": 2.98}, "neighbours": {"Fe": "4 I (1 at 2.51, 1 at 2.57 and 2 at 2.59 Å) [FeI₄ tetrahedron, angles 103 to 112°]", "Ge": "6 I (4 at 2.98 and 2 at 3.00 Å) [GeI₆ octahedron, angles 86 to 94°]", "I1": "1 Fe at 2.57 Å and 1 Ge at 3.00 Å (Fe–I–Ge 122°)", "I2": "1 Fe at 2.51 Å", "I3": "1 Fe at 2.59 Å and 1 Ge at 2.98 Å (Fe–I–Ge 84°)"}, "shortest_distances_of_other_pairs_Å": {"Fe–Ge": 3.74}, "lowest_mixture_of_other_formulas": [{"formula": "FeI2", "space_group": "C2/m", "share_of_atoms": 0.545, "formation_energy_eV_per_atom": -0.431, "structure_is_from": "the Materials Project"}, {"formula": "GeI4", "space_group": "Pa-3", "share_of_atoms": 0.455, "formation_energy_eV_per_atom": -0.298, "structure_is_from": "the Materials Project"}], "energy_above_that_mixture_meV_per_atom": 129}, "notes_on_the_results": {"notes": ["The crystal's relaxation moved far from the starting structure.", "Through its 4 I, Fe shares an edge with 1 Ge, and a corner with 1 Ge. Through its 6 I, Ge shares edges with 2 Fe, and corners with 2 Fe.", "The strongest bonds, judged by their lengths, form chains, and the shortest contact between those is I–I at 4.14 Å.", "The formation energy is relative to Fe's fitted energy, diamond Ge and solid I₂.", "Another structure of this formula, one from Alexandria in space group C2/m too, lies 1 meV per atom above the crystal, which counts as a tie, and its volume is about 2% larger.", "Occupations of the d shells' natural orbitals, out of 1 for each spin, with U = 2.5 eV on Fe: Fe, majority 1.00 × 5 and minority 0.33, 0.32, 0.28, 0.13, 0.12."]}, "run_times": {"relaxation_and_ground_state": ["The learned potential PET-OMat, first guess at the structure, which DFT may not use (11 atoms): 9 s on 4 vCPUs (Intel Xeon).", "r²SCAN+U+rVV10 single point, 3 runs (11 atoms): from 18 s (24 k-points, spin-polarised) to 36 s (48 k-points, light settings) on 4 vCPUs, summing to 88 s.", "r²SCAN+U+rVV10 single point, 23 runs (spin-polarised): from 6 s (11 atoms, 50 k-points, light settings) to 26 s (22 atoms, 24 k-points, light settings) on 16 vCPUs, summing to 4.8 min.", "r²SCAN+U+rVV10 relaxation, 5 runs (spin-polarised): from 12 s (11 atoms, 48 k-points, 2 steps) to 66 s (22 atoms, 48 k-points, 6 steps) on 16 vCPUs, summing to 2.7 min.", "r²SCAN+U+rVV10 single point with band energies, 4 runs (22 atoms, spin-polarised): from 22 s (8 k-points, bands at 12 k-points) to 87 s (48 k-points, bands at 63 k-points) on 16 vCPUs (AMD EPYC), summing to 3.2 min.", "r²SCAN+U+rVV10+SOC single point with band energies (22 atoms, 8 k-points, bands at 12 k-points): 44 s on 16 vCPUs (AMD EPYC).", "Together these used 3.2 vCPU-hours."]}}